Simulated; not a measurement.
{"formula": "Ca2Rh4SbAs3", "space_group": "P-4m2", "property": "plasma frequency and Fermi velocity", "method": {"name": "r²SCAN", "program": "The DFT code and BoltzTraP2 26.3.1", "known_error": "In our tests on 28 metals, its plasma frequencies missed the measured ones by 13% in the median and were mostly too high, most of all in the magnets Fe and FeSn, at 1.7 and 2.6 times the measured."}, "notes": ["BoltzTraP2 interpolated the bands from 702 irreducible k-points. The sums over the Fermi surface are at 300 K, without spin–orbit coupling. The plasma frequency is Drude's, unscreened. All electrons are taken to have one mean free path λ, which isn't calculated. Correlations that make electrons heavier are left out."], "values": {"plasma_frequency_eV": 3.5, "rms_fermi_velocity_1e5_m_per_s": 4.18, "resistivity_times_mean_free_path_1e-16_ohm_m2": 17.9, "lowest_plasma_frequency_eV": 1.87, "highest_plasma_frequency_eV": 4.07, "resistivity_times_mean_free_path_along_best_axis_1e-16_ohm_m2": 13.4, "resistivity_times_mean_free_path_along_worst_axis_1e-16_ohm_m2": 54.6}, "structure": {"cell": {"a": 4.224, "c": 10.446}, "sites": [["Ca", "2g", 0, 0.5, 0.242], ["Rh", "1a", 0, 0, 0], ["Rh", "1b", 0.5, 0.5, 0], ["Rh", "2g", 0, 0.5, 0.64], ["Sb", "1c", 0.5, 0.5, 0.5], ["As", "1d", 0, 0, 0.5], ["As", "2g", 0, 0.5, 0.8702]], "relaxed_in": "r²SCAN", "starting_structure": "a calculated one from the Alexandria database"}, "ground_state": {"method": "r²SCAN", "program": "dft", "energy_above_hull_meV_per_atom": 84, "magnetic_order": "none"}, "notes_on_the_results": {"notes": ["The plasma frequency is 4.07 eV in the ab plane and 1.87 along c, with a root mean square of 3.50. On their own k-mesh, these sums have 0.50 states per eV and atom at the Fermi level.", "The resistivity times λ is 13.4 × 10⁻¹⁶ Ω m² in the ab plane and 54.6 along c, with a harmonic mean of 17.9."]}, "run_times": {"this_property": ["r²SCAN single point with band energies (10 atoms, 256 k-points, bands at 50 k-points): 28 s on 4 vCPUs (AMD EPYC).", "r²SCAN single point with band energies, 6 runs (10 atoms, 256 k-points): from 13 s (bands at 276 k-points) to 28 s (bands at 320 k-points) on 16 vCPUs (AMD EPYC), summing to 2.2 min.", "BoltzTraP2, band interpolation and Boltzmann transport, 4 runs (10 atoms, 7 bands): from 3 s (50 irreducible k-points) to 7 s (702 irreducible k-points) on 4 vCPUs (AMD EPYC), summing to 20 s.", "Together these used 39 vCPU-minutes."]}}